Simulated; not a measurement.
{"formula": "SrCoNi2", "space_group": "R-3m", "property": "electric field gradients and quadrupole couplings", "method": {"name": "r²SCAN", "program": "our DFT code", "known_error": "In our tests on 74 crystals, none a known magnet or with a U, 83 quadrupole couplings lay typically 10% from the measured ones, but small ones can be far off, and in four salts with nearly degenerate d orbitals Fe's Mössbauer splittings were mostly 1.6 to 3 times too large."}, "notes": ["The gradients are for atoms at rest. Vzz is the tensor's principal value of largest size. A coupling is the size of eQVzz/h, for the isotope's tabulated quadrupole moment Q (Stone, IAEA, INDC(NDS)-0833, 2021).", "The gradient at Ni is less sure than the known error says. In our repeats of gradients over 0.3 × 10²¹ V/m² that passed our other checks, our DFT code's and VASP's sizes differed by over a quarter at 17 of 48 sites of Ni and 12 of 44 of Ir, against 4% of all others.", "The gradients are those of the magnetic state, whose order, uneven filling of the orbitals or slight distortion can give a site a gradient or an asymmetry that the structure's symmetry forbids. Where it makes a site's atoms differ, the largest is given. An NQR line leaves out the hyperfine field of that order, which would split it.", "The remaining notes are on the crystal's structure and ground state.", "r²SCAN puts the magnetic metals Cr, Fe and Co too low in energy beside many of their compounds, so one that has been made can seem unstable, most of all where that element is among its competing phases.", "r²SCAN can give a metal moments that are too large, or that the real one lacks, and can choose the wrong order."], "caution": "Some of these results are doubtful; see the notes after them.", "values": {"sites": {"Sr": {"Vzz_1e21_V_per_m2": -10.6, "asymmetry": 0.0, "isotope": "87Sr", "quadrupole_coupling_size_MHz": 77.9, "highest_NQR_line_MHz": 13.0}, "Co": {"Vzz_1e21_V_per_m2": 4.43, "asymmetry": 0.0, "Vzz_axis": "along c", "isotope": "59Co", "quadrupole_coupling_size_MHz": 45.0, "highest_NQR_line_MHz": 9.64}, "Ni": {"Vzz_1e21_V_per_m2": 2.17, "asymmetry": 0.0, "isotope": "61Ni", "quadrupole_coupling_size_MHz": 8.49, "highest_NQR_line_MHz": 4.24}}}, "structure": {"cell": {"a": 4.05, "c": 15.686}, "sites": [["Sr", "3a", 0, 0, 0], ["Co", "3b", 0, 0, 0.5], ["Ni", "6c", 0, 0, 0.1862]], "relaxed_in": "r²SCAN", "starting_structure": "a calculated one from the Alexandria database"}, "ground_state": {"method": "r²SCAN", "program": "our DFT code", "energy_above_hull_meV_per_atom": 50, "magnetic_order": "antiferromagnetic", "kind_of_order_is_decided_in_this_method": false}, "notes_on_the_results": {"notes": ["By Löwdin's projections, Co's d orbitals hold 7.68 electrons, and dxy + dx²−y² − (dxz + dyz)/2 − dz² is −0.08, with z along the axis of Vzz. These counts move charge from anions to cations, so they compare only between sites with like neighbours, and to about 0.03 electron. A positive imbalance makes Vzz more positive, but uneven p orbitals, which aren't counted, often outweigh it.", "At Sr and Ni, a coarser mesh of k-points may change the gradient by up to a quarter, or by 0.04 × 10²¹ V/m² where it is small.", "The remaining notes are on the crystal's structure and ground state.", "The magnetic order is undecided, since the lowest states are too close to rank with confidence."]}, "run_times": {"this_property": ["Our DFT code, r²SCAN single point with electric field gradients, 2 runs (8 atoms, spin-polarised): 16 s (1,250 k-points) and 43 s (3,200 k-points) on 16 vCPUs.", "Our DFT code, r²SCAN single point (8 atoms, 2,000 k-points, spin-polarised): 74 s on 16 vCPUs (Intel Xeon).", "Together these used 35 vCPU-minutes."]}}